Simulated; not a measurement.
{"formula": "SmMgTl", "space_group": "P-62m", "property": "Seebeck coefficient against doping and temperature", "of": {"carriers": "electrons"}, "method": {"name": "Boltzmann equation at a constant relaxation time, on HSE06's bands without spin–orbit coupling, as our own script fitted them to its levels and r²SCAN's", "program": "Our DFT code and BoltzTraP2 26.3.1", "known_error": "In our tests on five undoped semimetals at 300 K, it had the wrong sign in two, and missed the measured coefficients by 8 to 79 μV/K, while it gave another, Fe₂VAl, a false gap of about 1 eV. In later tests with our DFT code on ScAs and WSi₂, whose bands overlap by over 1 eV, it had the right signs, and missed their small coefficients by up to 7 μV/K. Our only test on a doped crystal whose bands overlap by over 0.1 eV in r²SCAN was Cu₃SbSe₄, which is really a semiconductor, and there it missed measured coefficients by up to 370 μV/K. Those tests were with spin–orbit coupling."}, "notes": ["BoltzTraP2 interpolated the bands from 581 k-points that symmetry leaves distinct, and misses further points near the edges by about 1 meV.", "Each mass is that of one parabolic band with as many electrons and the same conductivity or Seebeck coefficient. Those are of the electrons alone, and count the undoped crystal's own among them.", "The values without an axis are for grains of all orientations side by side.", "While one sign of carrier conducts, the coefficient depends on how the relaxation time changes with energy, and not on its length. The second set of values has scattering in proportion to the density of states, which in doped crystals missed measurements by more, nearly always falling short, and sometimes had the wrong sign. Among undoped semimetals it had the measured sign in CoSi, NbP, NbAs, TaAs and ScAs, but on r²SCAN's bands not in Fe₂VAl.", "Doping only moves the Fermi level in the static crystal's bands, which is crude at 10²¹ per cm³. Phonon drag and polarons are left out, and whether the crystal can be so doped or so heated isn't calculated.", "The remaining notes are on the crystal's structure and ground state.", "Sm is calculated as trivalent, with its 4f electrons held in the core, so their moment and levels are left out. Its PAW file is pslibrary's, regenerated with an added f projector that was set by agreement with VASP.", "The ground state's values with spin–orbit coupling are our DFT code's without it, plus the changes that VASP finds in r²SCAN, since our DFT code can't add it with our PAW files that hold 4f electrons in the core."], "caution": "Some of these results are doubtful; see the notes after them.", "values": {"net_doping_per_cm3": [1e+18, 1e+19, 1e+20, 1e+21], "seebeck_coefficient_microvolt_per_K": {"300 K": [-14, -14, -14, -20], "600 K": [-23, -23, -26, -39], "900 K": [-23, -23, -29, -51]}, "seebeck_coefficient_with_scattering_by_density_of_states_microvolt_per_K": {"300 K": [11, 12, 13, 38], "600 K": [15, 16, 20, 48], "900 K": [16, 16, 20, 49]}, "seebeck_coefficient_by_axis_microvolt_per_K": {"a": {"300 K": [5, 5, 5, -52], "600 K": [6, 6, 1, -75], "900 K": [-3, -3, -11, -80]}, "c": {"300 K": [-25, -25, -25, -8], "600 K": [-41, -41, -41, -21], "900 K": [-36, -36, -40, -34]}}, "conductivity_over_relaxation_time_1e18_per_ohm_m_s": {"300 K": [39, 39, 41, 57], "600 K": [39, 39, 41, 57], "900 K": [41, 41, 42, 56]}, "conductivity_over_relaxation_time_by_axis_1e18_per_ohm_m_s": {"a": {"300 K": [22, 22, 21, 23], "600 K": [22, 22, 22, 28], "900 K": [24, 24, 24, 31]}, "c": {"300 K": [72, 73, 80, 120], "600 K": [72, 72, 78, 120], "900 K": [74, 74, 77, 110]}}, "undoped_seebeck_coefficient_microvolt_per_K": {"300 K": -13, "600 K": -23, "900 K": -23}, "undoped_seebeck_coefficient_with_scattering_by_density_of_states_microvolt_per_K": {"300 K": 11, "600 K": 15, "900 K": 15}, "undoped_seebeck_coefficient_by_axis_microvolt_per_K": {"a": {"300 K": 5, "600 K": 6, "900 K": -3}, "c": {"300 K": -25, "600 K": -41, "900 K": -36}}, "undoped_conductivity_over_relaxation_time_1e18_per_ohm_m_s": {"300 K": 39, "600 K": 39, "900 K": 41}, "undoped_conductivity_over_relaxation_time_by_axis_1e18_per_ohm_m_s": {"a": {"300 K": 22, "600 K": 22, "900 K": 24}, "c": {"300 K": 72, "600 K": 72, "900 K": 74}}, "undoped_carriers_of_each_sign_per_cm3": {"300 K": 1.6e+20, "600 K": 2e+20, "900 K": 2.6e+20}, "fermi_level_above_the_conduction_band_bottom_eV": {"300 K": [0.17, 0.17, 0.2, 0.37], "600 K": [0.16, 0.16, 0.18, 0.34], "900 K": [0.14, 0.14, 0.16, 0.31]}, "conductivity_mass_in_electron_masses": {"300 K": [0.2, 0.21, 0.24, 0.55], "600 K": [0.25, 0.26, 0.29, 0.58], "900 K": [0.35, 0.35, 0.38, 0.64]}, "seebeck_mass_in_electron_masses": {"300 K": [0.46, 0.47, 0.5, 0.93], "600 K": [0.55, 0.55, 0.58, 0.98], "900 K": [0.69, 0.69, 0.72, 1.0]}, "highest_power_factor_over_relaxation_time_1e10_W_per_m_K2_s": {"300 K": 2.3, "600 K": 8.5, "900 K": 15}, "doping_at_that_power_factor_per_cm3": {"300 K": 1e+21, "600 K": 1e+21, "900 K": 1e+21}, "seebeck_coefficient_at_that_power_factor_microvolt_per_K": {"300 K": -20, "600 K": -39, "900 K": -51}, "overlap_of_these_bands_eV": 0.49}, "structure": {"cell": {"a": 7.632, "c": 4.693}, "sites": [["Sm", "3f", 0.4273, 0, 0], ["Mg", "3g", 0.7573, 0, 0.5], ["Tl", "1a", 0, 0, 0], ["Tl", "2d", "1/3", "2/3", 0.5]], "relaxed_in": "r²SCAN", "starting_structure": "a measured one from the Crystallography Open Database"}, "ground_state": {"method": "r²SCAN", "program": "our DFT code", "energy_above_hull_meV_per_atom": 0, "magnetic_order_without_4f_moments": "none"}, "notes_on_the_results": {"notes": ["The bands are r²SCAN's, corrected by a fit to HSE06's own levels at 71 k-points. Near the edges the fit misses a point that is left out of it by about 13 meV, on average.", "The bands have an overlap of 0.49 eV, against an overlap of 0.40 eV in r²SCAN. A narrow gap or an overlap can change much with the method, and these results with it. The 4f electrons of Sm are held in the core. That leaves out their moments, which would scatter the carriers, and their levels, which may lie in the gap and trap them.", "Within 0.3 eV of their bottom, the conduction bands have minima at a point near k = (0.18, 0.17, 0) (6 valleys). Here k is in the reciprocal axes of the conventional cell. Valleys with a barrier of under 15 meV between them count as one.", "These bands leave out spin–orbit coupling, which our DFT code can't give with the PAW files that we made to hold 4f in the core. It would change the coefficient wherever it splits or moves a band's edge. In VASP's r²SCAN, the bands have an overlap of 0.42 eV with it, and an overlap of 0.40 eV without.", "If the real crystal has a gap, even HSE06 may leave it too narrow or closed, since the structure was relaxed without one, which can move the bonds that set it.", "The undoped crystal's own electrons and holes change the coefficient by 10 μV/K or more up to 10²⁰ per cm³ at 300 K, up to 10²¹ at 600 K and up to 10²¹ at 900 K, and the second set's often at heavier doping and lower temperature too. Those values hang on the overlap, and on giving electrons and holes the same relaxation time.", "The undoped values hang on the overlap, and the coefficient above all on the assumption that electrons and holes have the same relaxation time. At 300, 600 and 900 K the two sets disagree even in its sign, so the bands alone don't settle it.", "The highest power factor is sought among the dopings of 10¹⁷ to 10²¹ per cm³ that give the coefficient the carriers' own sign, and leave the Fermi level within 0.5 eV of the overlap. At 300, 600 and 900 K it is still rising at one of those limits. At 300, 600 and 900 K its coefficient is under 100 μV/K in size, so the carriers' own conduction of heat would leave a poor thermoelectric.", "The remaining notes are on the crystal's structure and ground state.", "Learned potentials relaxed some other structures of this formula and put them higher, and DFT didn't calculate them, so one may still be lower."]}, "run_times": {"this_property": ["Our DFT code, r²SCAN single point with band energies, 5 runs (9 atoms, 324 k-points): from 31 s (bands at 4 k-points) to 43 s (bands at 33 k-points) on 4 vCPUs (Intel Xeon), summing to 3.0 min.", "Our DFT code, r²SCAN single point with band energies, 4 runs (9 atoms, 324 k-points): from 9 s (bands at 124 k-points) to 20 s (bands at 125 k-points) on 16 vCPUs, summing to 55 s.", "Gaussian-process model of a hybrid's correction to the bands, 4 runs: 3 s each on 4 vCPUs (AMD EPYC), summing to 12 s.", "Our DFT code, HSE06 single point with band energies, 3 runs (9 atoms, 45 k-points, light settings): from 3.4 min (bands at 19 k-points) to 5.1 min (bands at 24 k-points) on 16 vCPUs (Intel Xeon), summing to 13 min.", "BoltzTraP2, band interpolation and Boltzmann transport (9 atoms, 12 bands, 581 irreducible k-points): 16 s on 4 vCPUs (AMD EPYC).", "BoltzTraP2, band interpolation and search for valleys (9 atoms, 12 bands, 581 irreducible k-points): 16 s on 4 vCPUs (AMD EPYC).", "Together these used 3.9 vCPU-hours."]}}